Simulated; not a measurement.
{"material": "amorphous W₈₀Si₂₀", "nominal_atomic_percent": {"Si": 20.0, "W": 80.0}, "how_its_cells_were_made": "The learned potential PET-MAD-S 1.6 cooled 6 melts of about 100 atoms (starting temperature 3100 to 3500 K) at 34 to 38 K/ps, with its pressure corrected to DFT's, to 45% of their starting temperature, and then to 300 K in a few ps. VASP, in r²SCAN at one k-point, without spin, then relaxed each glass's atoms and volume at 0 K. So fast a quench leaves more disorder than a real glass has, and the composition may really crystallise or unmix.", "cells": 6, "density": {"method": "The volume that VASP's r²SCAN gave after the learned potential's quench.", "known_error": "Against 31 measured amorphous metals it was 3% high on average, and its root-mean-square error in a change was 9%.", "g_per_cm3": 16.3}, "resistivity": {"method": "Calculated by the Kubo–Greenwood formula, in r²SCAN without spin, by our plane-wave PAW DFT code, at 500 eV on a shifted 3×3×3 mesh. The formula's delta function is broadened to a half-width of 0.1 eV at 1/e of its height. The cells' conductivities are averaged over the axes and then over the cells. The structure is VASP's relaxed one, with no thermal motion, so the temperature enters only by the Fermi function. Spin–orbit coupling, localisation beyond the cell, and a real sample's impurities, voids and surfaces are left out.", "known_error": "It narrowly missed our bar on 93 measured amorphous metals with under 40% of Mn, Fe and Co. It was about 10% low on average, and the root-mean-square error of the logarithm was 26% (32% among films), against 53% for one constant. By a split made afterwards, the 71 that are based on transition metals give 21% against 28%, with 83% of clearly different pairs in the right order, where our bar is 85%. All ten that measure over 300 µΩ cm came out at 0.4 to 0.7 of that. Only one of the 93 held nitrogen, and none was a boride or phosphide of an early transition metal.", "numerical_tests": "In tests on other cells, a 4×4×4 mesh moved seven resistivities by −2 to +7%. In PBEsol, 200 atoms moved three glasses' by about 1%, and raised a better conductor's by 19%. Our own sum on VASP's matrix elements agreed within 3% in three cells, in r²SCAN and PBEsol.", "cautions": ["Some of these results are doubtful; see the notes after them."], "at_300_k_microohm_cm": 163.0, "its_standard_error_over_the_cells": 5.0, "by_cell_microohm_cm": {"1": 184.0, "2": 159.0, "3": 148.0, "4": 161.0, "5": 163.0, "6": 164.0}, "at_other_broadenings_microohm_cm": {"0.05 eV": 176.0, "0.2 eV": 159.0, "0.4 eV": 152.0}, "notes_on_the_results": {"cautions": ["In cells 1, 5 and 6, the program found no broadening at which the conductivity is level at 300 K.", "Among the checked alloys that were calculated at 100 to 200 µΩ cm, one constant did as well as this method (22%), so a small difference from another such alloy may not be real."]}}, "thermal_conductivity": {"method": "The electrons' part is from the same Kubo–Greenwood sums, in r²SCAN without spin, by our plane-wave PAW DFT code. The vibrations' part is by the harmonic theory of Allen and Feldman, in r²SCAN without spin, by our plane-wave PAW DFT code. That relaxed the atoms of cells 1 and 2 again, and found the force constants by perturbation theory, at 500 eV and Γ with the levels smeared by 0.2 eV. They were interpolated to 4×4×4 wavevectors, and the theory's delta function was given a standard deviation of 0.48 meV. The structure is frozen at every temperature. Anharmonicity and the long free paths of sound waves are left out.", "known_error": "It failed our check on 17 totals from laboratories, with a root-mean-square error of the logarithm of 44%, against 42% for a guess from one resistivity for all. Without one paper's three Fe–Sn films, whose values are indirect, those are 27 and 39%. By a split made afterwards, the seven non-magnetic ones, all bulk glasses of Zr or Pd, give 9 and 15%, but are too few to judge by. The electrons' part has the resistivity's error. In five non-magnetic glasses the vibrations' part was 0.4 to 0.8 of what the measured total leaves after the Wiedemann–Franz law. Only room temperature was compared.", "total_at_300_k_w_per_m_k": 5.04, "electrons_part_at_300_k_w_per_m_k": 4.51, "their_lorenz_number_v2_per_k2": 2.44e-08, "vibrations_part_at_300_k_w_per_m_k": 0.53, "total_by_temperature_w_per_m_k": {"100 K": 1.94, "150 K": 2.74, "200 K": 3.52, "250 K": 4.28, "300 K": 5.04, "400 K": 6.56, "500 K": 8.11, "600 K": 9.68}}, "thermopower": {"method": "The same Kubo–Greenwood sums, in r²SCAN without spin, by our plane-wave PAW DFT code.", "known_error": "It isn't converged in the mesh or the broadening, and halving or doubling that flipped its sign in about a third of 270 alloys. In three papers' nine glasses, eight of them based on Ca or Ga, its sign was right, and its root-mean-square error was 4 µV/K, against 6 for guessing zero. It didn't follow their changes with composition.", "at_300_k_microvolt_per_k": -0.9, "its_standard_error_over_the_cells": 2.0, "at_other_broadenings_microvolt_per_k": {"0.05 eV": -3.1, "0.2 eV": -1.2}}, "density_of_states": {"method": "Our sums over the same levels, in r²SCAN without spin, by our plane-wave PAW DFT code, each broadened by exp(−x²/s²) with s = 0.15 eV, and counting both spins.", "known_error": "It wasn't checked against measurements. A measured Sommerfeld coefficient is larger than the bare one, by the electrons' coupling to vibrations and spins.", "at_the_fermi_level_per_ev_and_atom": 0.56, "bare_sommerfeld_coefficient_mj_per_k2_and_mole_of_atoms": 1.3, "by_depth_below_the_fermi_level_per_ev_and_atom": {"0.5 eV": 0.63, "1 eV": 0.73, "1.5 eV": 0.82, "2 eV": 0.92, "2.5 eV": 1.01, "3 eV": 1.07, "3.5 eV": 1.0, "4 eV": 0.81, "4.5 eV": 0.67, "5 eV": 0.6, "5.5 eV": 0.55, "6 eV": 0.45, "6.5 eV": 0.36, "7 eV": 0.28, "7.5 eV": 0.19, "8 eV": 0.05}}, "thermodynamics": {"method": "Our harmonic sums over the modes of cells 1 and 2, in r²SCAN without spin, by our plane-wave PAW DFT code, at constant volume and with no part for electrons or spins.", "known_error": "They weren't checked against measurements. They leave out anharmonicity, expansion, the glass transition and the configurational entropy.", "heat_capacity_j_per_g_k": {"100 K": 0.103, "150 K": 0.128, "200 K": 0.14, "250 K": 0.147, "300 K": 0.152, "400 K": 0.157, "500 K": 0.159, "600 K": 0.16}, "vibrational_entropy_at_300_k_j_per_k_and_mole_of_atoms": 34.3, "zero_point_energy_mev_per_atom": 32.5}, "run_times": ["r²SCAN ground state and Kubo–Greenwood sums in our DFT code, 6 runs (100 atoms): 202 to 256 s each on 16 vCPUs (AMD EPYC).", "r²SCAN relaxation, perturbation theory and Allen–Feldman sums in our DFT code, 2 runs (100 atoms): 629 to 815 s each on 16 vCPUs (AMD EPYC)."]}